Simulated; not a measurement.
{"formula": "C20H16Br2CuN8S2", "space_group": "P-1", "property": "relaxed structure and formation energy", "method": {"name": "r²SCAN+rVV10", "program": "dft", "known_error": "On molecular and organic crystals with hydrogen in our tests, none with a Hubbard U, it put 14 formation energies 0.1 eV per atom below their measured enthalpies, and made volumes 5% too small, on average. Its competing phases and elements may have used any of our builds. Put on one zero, their energies agreed within 0.13 meV per atom in nine of ten, but about one magnetic run in fifty ended in another state."}, "notes": ["The hull is built from a list of measured and predicted phases of these elements, in the same method. Most of those were relaxed by a learned potential and then loosely by DFT, which in a few left the potential's cell as it was.", "In our tests the cohesive energies of 22 transition metals missed by 0.4 eV per atom on average, and a compound carries its elements' errors in proportion.", "The formation energy leaves out zero-point energy, which matters with so much hydrogen.", "The cohesive energy is relative to free atoms, and not to free molecules.", "An organic compound can lie far above the hull and still keep, since its bonds change only over high barriers.", "The groups are judged by their atoms' distances, and leave out bonds to metals.", "A label such as C1 counts that element's sites, in the structure's order.", "The formation energy is relative to fcc Cu, graphite, N₂ molecules, H₂ molecules, orthorhombic S₈ and solid Br₂.", "Our list of phases has no other structure of this formula, so none was compared.", "r²SCAN binds monovalent Cu in halides too weakly against divalent Cu and the metal, by 0.3 to 0.5 eV for each Cu atom in our tests against measurement. So it makes the real CuCl, CuBr and CuI unstable, and halides with less Cu too stable.", "Without a U, the gap in r²SCAN+rVV10 of a compound with moments on an open d shell can be several times too narrow.", "r²SCAN+rVV10 can choose the wrong magnetic order, or give one to a crystal that really has none."], "caution": "Some of these results are doubtful; see the notes after them.", "structure": {"cell": {"a": 6.627, "b": 8.34, "c": 11.255, "alpha": 98.4, "beta": 105.22, "gamma": 108.41}, "sites": [["Cu", "1a", 0, 0, 0], ["C", "2i", 0.0242, 0.8028, 0.2008], ["C", "2i", 0.0183, 0.4481, 0.7123], ["C", "2i", 0.0706, 0.6253, 0.692], ["C", "2i", 0.1953, 0.0112, 0.3771], ["C", "2i", 0.2972, 0.1062, 0.51], ["C", "2i", 0.3208, 0.0201, 0.6078], ["C", "2i", 0.373, 0.2887, 0.5405], ["C", "2i", 0.4166, 0.1154, 0.7339], ["C", "2i", 0.4687, 0.383, 0.6666], ["C", "2i", 0.4901, 0.2968, 0.7636], ["N", "2i", 0.066, 0.9537, 0.1695], ["N", "2i", 0.0815, 0.6922, 0.38], ["N", "2i", 0.1041, 0.8331, 0.3295], ["N", "2i", 0.1728, 0.0831, 0.2799], ["H", "2i", 0.0239, 0.3078, 0.2682], ["H", "2i", 0.0263, 0.617, 0.5904], ["H", "2i", 0.2501, 0.7029, 0.7391], ["H", "2i", 0.2651, 0.8794, 0.5844], ["H", "2i", 0.3547, 0.3544, 0.4645], ["H", "2i", 0.4339, 0.0485, 0.8096], ["H", "2i", 0.4387, 0.6289, 0.138], ["H", "2i", 0.4738, 0.4755, 0.309], ["S", "2i", 0.0975, 0.4171, 0.867], ["Br", "2i", 0.366, 0.2284, 0.0636]], "relaxed_in": "r²SCAN+rVV10", "before_relaxation": {"source": "a measured one from the Crystallography Open Database", "space_group": "P-1", "cell": {"a": 6.829, "b": 8.523, "c": 11.365, "alpha": 98.44, "beta": 105.61, "gamma": 108.86}, "sites": [["Cu", "1a", 0, 0, 0], ["C", "2i", 0.0198, 0.8057, 0.2006], ["C", "2i", 0.0212, 0.4426, 0.7154], ["C", "2i", 0.0729, 0.6187, 0.6983], ["C", "2i", 0.1928, 0.0087, 0.3755], ["C", "2i", 0.2953, 0.1014, 0.5107], ["C", "2i", 0.3168, 0.0183, 0.6051], ["C", "2i", 0.3741, 0.2801, 0.5408], ["C", "2i", 0.4144, 0.1115, 0.7317], ["C", "2i", 0.4722, 0.3728, 0.6678], ["C", "2i", 0.4893, 0.2859, 0.7602], ["N", "2i", 0.0615, 0.9521, 0.1695], ["N", "2i", 0.0775, 0.6935, 0.3769], ["N", "2i", 0.1, 0.8339, 0.3277], ["N", "2i", 0.1696, 0.0812, 0.2825], ["H", "2i", 0.0029, 0.3261, 0.2613], ["H", "2i", 0.0265, 0.6134, 0.6098], ["H", "2i", 0.2285, 0.6829, 0.7355], ["H", "2i", 0.2661, 0.8992, 0.5848], ["H", "2i", 0.3617, 0.3371, 0.4771], ["H", "2i", 0.428, 0.0551, 0.7958], ["H", "2i", 0.4461, 0.6522, 0.1555], ["H", "2i", 0.4749, 0.508, 0.3107], ["S", "2i", 0.1015, 0.4115, 0.8689], ["Br", "2i", 0.3524, 0.227, 0.0681]]}}, "values": {"formation_energy_eV_per_atom": 0.045, "energy_above_hull_meV_per_atom": 296, "cohesive_energy_eV_per_atom": 4.92, "band_gap_eV": 1.3, "gap_is_direct": false, "least_direct_gap_eV": 1.7, "density_g_per_cm3": 1.98, "volume_Å3_per_atom": 11.25, "magnetic_order": "ferromagnetic", "kind_of_order_is_decided_in_this_method": false, "net_moment_μB_per_formula_unit": 1.0, "covalent_groups_of_non_metals_per_formula_unit": {"C10H8N4S": 2}, "dimensions_of_bonding": 0, "is_polar": false, "nearest_neighbours_Å": {"C–H": 1.08, "C–N": 1.3, "C–C": 1.39, "C–S": 1.71, "Cu–N": 1.97, "Cu–Br": 2.41}, "neighbours": {"Cu": "2 N at 1.97 Å (180° apart) and 2 Br at 2.41 Å [CuN₂Br₂ square]", "C1": "2 N at 1.32 and 1.36 Å (109° apart) and 1 S at 1.71 Å", "C2": "1 N at 1.30 Å, 1 C at 1.47 Å (N–C–C 123°) and 1 S at 1.76 Å", "C3": "3 H at 1.09 Å and 1 C at 1.47 Å", "C4": "2 N at 1.32 and 1.37 Å and 1 C at 1.45 Å", "C5": "3 C (2 at 1.40 and 1 at 1.45 Å)", "C6, C7, C8, C9 and C10": "1 H at 1.08 to 1.09 Å and 2 C at 1.39 to 1.40 Å (C–C–C 120°)", "N1": "1 C at 1.32 Å, 1 N at 1.37 Å (C–N–N 107°) and 1 Cu at 1.97 Å", "N2 and N4": "1 C at 1.30 to 1.32 Å and 1 N at 1.36 to 1.37 Å (C–N–N 108 to 109°)", "N3": "2 C at 1.36 and 1.37 Å and 1 N at 1.36 Å", "H1, H2, H3, H4, H5, H6, H7 and H8": "1 C at 1.08 to 1.09 Å", "S": "2 C at 1.71 and 1.76 Å (88° apart)", "Br": "1 Cu at 2.41 Å"}, "lowest_mixture_of_other_formulas": [{"formula": "C", "share_of_atoms": 0.354}, {"formula": "C3H6N6", "space_group": "P2_1/c", "share_of_atoms": 0.272, "formation_energy_eV_per_atom": -0.23}, {"formula": "NH4Br", "space_group": "P-43m", "share_of_atoms": 0.245, "formation_energy_eV_per_atom": -0.6, "structure_is_from": "the Materials Project"}, {"formula": "(NH4)2S5", "space_group": "P2_1/c", "share_of_atoms": 0.051, "formation_energy_eV_per_atom": -0.3, "structure_is_from": "the Materials Project"}, {"formula": "CuS", "space_group": "R-3m", "share_of_atoms": 0.041, "formation_energy_eV_per_atom": -0.291, "structure_is_from": "our own calculations"}, {"formula": "(NH4)2S", "space_group": "Fm-3m", "share_of_atoms": 0.037, "formation_energy_eV_per_atom": -0.377, "structure_is_from": "OQMD"}], "energy_above_that_mixture_meV_per_atom": 296}, "measured": ["Measured at 298 K: a = 6.829 Å, b = 8.523 Å, c = 11.365 Å, α = 98.44°, β = 105.61° and γ = 108.86° (Acta Crystallographica E, 2007; COD 2215400). The relaxed volume is 5.4% smaller. In the measured cell, the relaxed fractional coordinates put every atom but H within 0.12 Å of its measured place, and every H within 0.28 Å. A measured place of H is often rough, above all where it was found with X-rays, which hardly see H and put it too near the atom that it is bonded to."], "notes_on_the_results": {"notes": ["DFT reaches this structure both by itself and after a learned potential has taken the relaxation's first steps. No distortion of lower symmetry was looked for, except any that an order of spins or orbitals brings, so the crystal may be unstable against one.", "Another state ties with parallel spins, which are shown by convention.", "The lowest orders that were compared lie within 1 meV per magnetic atom of each other, so in this method the crystal would order only below about 10 K, if at all, unless other pairs of spins couple more strongly.", "Its volume ends 5% smaller than in the measured structure from which it began. The calculation leaves out thermal and zero-point expansion.", "The strongest bonds, judged by their lengths, form separate CuC₂₀N₈H₁₆S₂Br₂ groups, and the shortest contact between those is H–H at 2.28 Å. Between atoms other than H it is C–C at 3.26 Å.", "The CuS in the mixture lies 8 meV per atom below a measured form, which is in space group P6_3/mmc (COD 9009723).", "The magnetic order is undecided, since the lowest states are too close to rank with confidence.", "The gap depends on the order: in r²SCAN+rVV10 and on the same k-points, another state, with opposed spins and no net moment, has a gap that is 0.06 eV wider.", "The band gap runs from the top of the valence bands at the zone-boundary point k = (0, 0.5, −0.5) in the majority spin to the bottom of the conduction bands at the zone-boundary point k = (−0.5, 0.5, 0.5) in the other. The least direct gap within one spin lies at Γ. Here k is in the reciprocal axes of the conventional cell."]}, "run_times": {"relaxation_and_ground_state": ["The learned potential PET-MAD, first guess at the structure, which DFT may not use (49 atoms): 32 s on 4 vCPUs (AMD EPYC).", "r²SCAN+rVV10 single point, 17 runs: from 8 s (49 atoms, 18 k-points, light settings) to 18 s (98 atoms, 12 k-points, spin-polarised, light settings) on 16 vCPUs (AMD EPYC), summing to 3.8 min.", "r²SCAN+rVV10 relaxation, 5 runs (spin-polarised): from 17 s (49 atoms, 18 k-points, 2 steps) to 69 s (98 atoms, 45 k-points, 2 steps) on 16 vCPUs (AMD EPYC), summing to 4.2 min.", "r²SCAN+rVV10 single point with band energies, 2 runs (49 atoms, 90 k-points, spin-polarised): 57 s (bands at 59 k-points) and 63 s (bands at 88 k-points) on 16 vCPUs (AMD EPYC).", "Together these used 2.7 vCPU-hours."]}}